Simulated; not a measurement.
{"series": "Core levels after a step on amorphous Ta₂O₅ with 4.7 OH per nm²: AlMe₂Cl monomer loses one Me after another, the first as it arrives from the gas", "what_changes": "the number of ligands already lost", "about": "These values are gathered from the members' own records, and the series may have further members that aren't given here. A pair of members is compared in the methods that have both. The methods disagree on it if two put it in opposite orders, each by more than any stated margin, and it's otherwise too close to tell if one is within that margin. Signs are counted likewise. A percentage is null where the mean size is within the margin. Agreement between methods doesn't show that they're right.", "quantities": [{"quantity": "Al 2p3/2 binding energy from the clean face's vacuum level, in eV", "methods_and_checks": ["Plane-wave PAW DFT in VASP 6.6.1, as the difference of total energies with and without a core hole, corrected on a surface for the hole's periodic images. Each functional takes the same structure, which r²SCAN+rVV10 in our DFT code relaxed, mostly from a learned potential's proposal. Each element's binding energies are tied to one measured line, so the functionals' agreement on their size shows little, and it's their changes between members that test them. The runs have a frozen core, and on our test molecules r²SCAN's 2p shifts of Al, Si, P and S were on average 6 to 7% larger than all-electron PySCF's, by up to 0.6 eV, and some metals' were off by as large a share or more. A small shift whose initial- and final-state parts nearly cancel can be off by a larger one. A member with unlike atoms of an element gives the sort that its note names. Unless the quantity names an element, that atom can be of another element from one member to the next, as the one that binds comes first. Outside metals each face has its own zero, its vacuum level, so a change of binding energy between faces includes that of their potentials, and spectra wouldn't show it as it stands. Members can differ in their site and coverage, and their own records have the known errors."], "members": [{"member": "0", "note": "2p3/2 of Al in CH3AlCl, bonded to C and Cl, and to 3 O of the surface; its own record has a doubt; its sort is unchecked against measurements", "r²SCAN": 78.5, "HSE06": 78.48, "PBEsol": 78.29}, {"member": "1", "note": "2p3/2 of Al in AlCl, bonded to Cl, and to 3 O of the surface; its sort is unchecked against measurements", "r²SCAN": 79.26, "HSE06": 79.26, "PBEsol": 79.02}], "agreement": {"margin": 0.1, "all methods": {"on_each_member's_sign": {"agree": 2, "disagree": 0}, "on_each_pair's_order": {"agree": 1, "disagree": 0}}, "HSE06 against r²SCAN": {"on_each_member's_sign": {"agree": 2, "disagree": 0}, "on_each_pair's_order": {"agree": 1, "disagree": 0}, "mean_difference": -0.01, "mean_absolute_difference_as_percent_of_the_mean_size": 0.0, "mean_absolute_difference_in_changes_between_members_as_percent_of_their_mean_size": 2.6}, "PBEsol against r²SCAN": {"on_each_member's_sign": {"agree": 2, "disagree": 0}, "on_each_pair's_order": {"agree": 1, "disagree": 0}, "mean_difference": -0.225, "mean_absolute_difference_as_percent_of_the_mean_size": 0.3, "mean_absolute_difference_in_changes_between_members_as_percent_of_their_mean_size": 3.9}}}, {"quantity": "Cl 2p3/2 binding energy from the clean face's vacuum level, in eV", "methods_and_checks": ["Plane-wave PAW DFT in VASP 6.6.1, as the difference of total energies with and without a core hole, corrected on a surface for the hole's periodic images. Each functional takes the same structure, which r²SCAN+rVV10 in our DFT code relaxed, mostly from a learned potential's proposal. Each element's binding energies are tied to one measured line, so the functionals' agreement on their size shows little, and it's their changes between members that test them. The runs have a frozen core, and on our test molecules r²SCAN's 2p shifts of Al, Si, P and S were on average 6 to 7% larger than all-electron PySCF's, by up to 0.6 eV, and some metals' were off by as large a share or more. A small shift whose initial- and final-state parts nearly cancel can be off by a larger one. A member with unlike atoms of an element gives the sort that its note names. Unless the quantity names an element, that atom can be of another element from one member to the next, as the one that binds comes first. Outside metals each face has its own zero, its vacuum level, so a change of binding energy between faces includes that of their potentials, and spectra wouldn't show it as it stands. Members can differ in their site and coverage, and their own records have the known errors."], "members": [{"member": "0", "note": "2p3/2 of Cl in CH3AlCl, bonded to Al; its own record has a doubt; its sort is unchecked against measurements", "r²SCAN": 203.07, "HSE06": 203.07, "PBEsol": 203.09}, {"member": "1", "note": "2p3/2 of Cl in AlCl, bonded to Al; its sort is unchecked against measurements", "r²SCAN": 204.22, "HSE06": 204.24, "PBEsol": 204.19}], "agreement": {"margin": 0.1, "all methods": {"on_each_member's_sign": {"agree": 2, "disagree": 0}, "on_each_pair's_order": {"agree": 1, "disagree": 0}}, "HSE06 against r²SCAN": {"on_each_member's_sign": {"agree": 2, "disagree": 0}, "on_each_pair's_order": {"agree": 1, "disagree": 0}, "mean_difference": 0.01, "mean_absolute_difference_as_percent_of_the_mean_size": 0.0, "mean_absolute_difference_in_changes_between_members_as_percent_of_their_mean_size": 1.7}, "PBEsol against r²SCAN": {"on_each_member's_sign": {"agree": 2, "disagree": 0}, "on_each_pair's_order": {"agree": 1, "disagree": 0}, "mean_difference": -0.005, "mean_absolute_difference_as_percent_of_the_mean_size": 0.0, "mean_absolute_difference_in_changes_between_members_as_percent_of_their_mean_size": 4.3}}}, {"quantity": "shift from the substrate's own line, of a surface atom that the species has changed, in eV", "methods_and_checks": ["Plane-wave PAW DFT in VASP 6.6.1, as the difference of total energies with and without a core hole, corrected on a surface for the hole's periodic images. Each functional takes the same structure, which r²SCAN+rVV10 in our DFT code relaxed, mostly from a learned potential's proposal. Each element's binding energies are tied to one measured line, so the functionals' agreement on their size shows little, and it's their changes between members that test them. The runs have a frozen core, and on our test molecules r²SCAN's 2p shifts of Al, Si, P and S were on average 6 to 7% larger than all-electron PySCF's, by up to 0.6 eV, and some metals' were off by as large a share or more. A small shift whose initial- and final-state parts nearly cancel can be off by a larger one. A member with unlike atoms of an element gives the sort that its note names. Unless the quantity names an element, that atom can be of another element from one member to the next, as the one that binds comes first. Outside metals each face has its own zero, its vacuum level, so a change of binding energy between faces includes that of their potentials, and spectra wouldn't show it as it stands. Members can differ in their site and coverage, and their own records have the known errors."], "members": [{"member": "0", "note": "1s of surface O bonded to 2 Ta, and to Al of the species; its own record has a doubt; its sort is unchecked against measurements", "r²SCAN": 0.02, "HSE06": -0.01, "PBEsol": -0.01}, {"member": "1", "note": "1s of surface O bonded to Ta, and to Al of the species; its sort is unchecked against measurements", "r²SCAN": -0.22, "HSE06": -0.27, "PBEsol": -0.24}], "agreement": {"margin": 0.1, "all methods": {"on_each_member's_sign": {"agree": 1, "disagree": 0, "too_close_to_tell": 1}, "on_each_pair's_order": {"agree": 1, "disagree": 0}}, "HSE06 against r²SCAN": {"on_each_member's_sign": {"agree": 1, "disagree": 0, "too_close_to_tell": 1}, "on_each_pair's_order": {"agree": 1, "disagree": 0}, "mean_difference": -0.04, "mean_absolute_difference_as_percent_of_the_mean_size": 33.3, "mean_absolute_difference_in_changes_between_members_as_percent_of_their_mean_size": 8.3}, "PBEsol against r²SCAN": {"on_each_member's_sign": {"agree": 1, "disagree": 0, "too_close_to_tell": 1}, "on_each_pair's_order": {"agree": 1, "disagree": 0}, "mean_difference": -0.025, "mean_absolute_difference_as_percent_of_the_mean_size": 20.8, "mean_absolute_difference_in_changes_between_members_as_percent_of_their_mean_size": 4.2}}}]}